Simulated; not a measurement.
{"formula": "TlUTe2Cl", "space_group": "P2_1/m", "property": "orbital make-up of the electronic states", "method": {"name": "r²SCAN+rVV10, with Löwdin's projections of the states", "program": "our DFT code", "known_error": "In our tests on 61 crystals, our DFT code and VASP agreed within 0.05 eV on a centre and 1 point on a share nine times in ten, but another choice of orbitals often changes a share by 10 to 60% of itself, and typically moves a centre by 0.1 eV, or by 0.3 for an early metal's d and 0.7 for a metal's p."}, "notes": ["Our DFT code projects the states on free atoms' orbitals, made orthogonal by Löwdin's method, and our own script averages over energy, so counts and shares are approximate.", "The remaining notes are on the crystal's structure and ground state.", "A partly filled 5f shell has several states in r²SCAN, and a calculation can end in one that is up to 0.1 eV per atom above the lowest, with another gap and another ranking of the magnetic orders.", "The ground state's moments on uranium are the spins alone, without the orbital moments that spin–orbit coupling brings. The real moments on uranium, and their order, may be quite different, or they may vanish.", "r²SCAN puts the filled 5f levels of uranium too high and the empty ones too low, so the real gap may be much wider than r²SCAN's.", "r²SCAN+rVV10 can choose the wrong magnetic order, or give one to a crystal that really has none."], "caution": "The crystal's structure or ground state is in some doubt; see the notes after the results.", "values": {"filled_shells": null, "shares_of_the_band_edges_percent": null}, "structure": {"cell": {"a": 9.025, "b": 4.451, "c": 9.327, "beta": 107.03}, "sites": [["Tl", "2e", 0.2564, 0.25, 0.1915], ["U", "2e", 0.1714, 0.25, 0.6875], ["Te", "2e", 0.8126, 0.25, 0.5419], ["Te", "2e", 0.87, 0.25, 0.1081], ["Cl", "2e", 0.4649, 0.25, 0.8052]], "relaxed_in": "r²SCAN+rVV10", "starting_structure": "a calculated one from the Alexandria database"}, "ground_state": {"method": "r²SCAN+rVV10", "program": "our DFT code", "energy_above_hull_meV_per_atom": 82, "magnetic_order": "antiferromagnetic"}, "notes_on_the_results": {"notes": ["A run for this analysis departs from the ground state's: the bands overlap by at least 0.24 eV where they had a gap of 0.39, though this report still divides filled states from empty ones at the valence-band top. So one of the two isn't converged, or they are in different states. For that reason its figures, which follow, don't count as the crystal's values. Filled states per atom, of the shells that this analysis covers, with their centre, and in brackets their mean energies around the 10% and the 90% mark: Tl 6s, 1.9 electrons at −5.21 eV (−6.36 to −1.87); Tl 6p, 1.0 electrons at −4.38 eV (−11.60 to −1.60); U 6d, 2.4 electrons at −4.10 eV (−11.56 to −1.68); U 5f, 3.3 electrons at −1.16 eV (−2.62 to −0.17); Te 5s, 1.7 electrons at −10.97 eV (−11.65 to −9.46); Te 5p, 4.3 electrons at −2.43 eV (−4.20 to −1.45); Cl 3p, 5.3 electrons at −4.28 eV (−5.08 to −3.29). Energies are from the valence-band top, and states are counted down to −12 eV, or −17 for Tl 6s, Tl 6p, U 6d, Te 5s, Te 5p and Cl 3p. A shell may have gaps between its marks, and a little weight in a distant band can pull either one far out. The d shell of U is wide enough to take in part of its neighbours' states, so its count can be too high. In reality the 5f states of U are much changed by spin–orbit coupling and by correlation, which are left out, so their figures are only a rough guide.", "A run for this analysis departs from the ground state's: the bands overlap by at least 0.24 eV where they had a gap of 0.39, though this report still divides filled states from empty ones at the valence-band top. So one of the two isn't converged, or they are in different states. For that reason its figures, which follow, don't count as the crystal's values. States within 0.3 eV of the valence-band top: 75% U 5f, 15% Te 5p, 5% U 6d, 2% Tl 6p and 2% Cl 3p. The highest filled state itself is 58% U 5f, 35% Te 5p, 4% U 6d and 1% Cl 3p. The d shell of U is wide enough to take in part of its neighbours' states, so its share can be too high. States within 0.3 eV of the conduction-band bottom: 79% U 5f, 12% Te 5p, 3% Cl 3p, 3% U 6d, 1% Tl 6p and 1% Te 5s. The lowest empty state itself is 88% U 5f, 4% Te 5p, 3% Tl 6p, 2% U 6d and 2% Cl 3p. The analysis covers only Tl 6s, Tl 6p, U 6d, U 5f, Te 5s, Te 5p and Cl 3p, so any other shell, such as the s of U, counts among the other orbitals, however large its part. In reality the 5f states of U are much changed by spin–orbit coupling and by correlation, which are left out, so their figures are only a rough guide.", "The remaining notes are on the crystal's structure and ground state.", "The crystal's relaxation moved far from the starting structure."]}, "run_times": {"this_property": ["Our DFT code, r²SCAN+rVV10 single point with density of states, 2 runs (10 atoms, 637-point k-mesh for the density of states, spin-polarised): 9.3 min (112 k-points) and 14 min (225 k-points) on 16 vCPUs (Intel Xeon)."]}}